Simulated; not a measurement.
{"formula": "SrSiO3", "space_group": "P2_12_12_1", "property": "surface energy and band edges", "of": {"face": "(0 1 1)", "termination": "SrO, with SrO at 0.69 Å and O at 0.84 Å beneath it as cut"}, "method": {"name": "r²SCAN on a slab", "program": "dft"}, "notes": ["The cut breaks 24.1 Sr–O (2.51 to 3.12 Å) bonds per nm², for the two new faces together.", "The slab is bare and stoichiometric. A learned potential (PET-OMat) chose its cut and starting positions, from which r²SCAN relaxed it.", "The remaining notes are on the crystal's structure and ground state.", "The gap in r²SCAN is typically 20 to 30% too narrow, by our tests."], "caution": "Some of these results are doubtful; see the notes after them.", "values": {"surface_energy_J_per_m2": null, "ionisation_energy_eV": null, "electron_affinity_eV": null}, "structure": {"cell": {"a": 4.415, "b": 5.367, "c": 11.998}, "sites": [["Sr", "4a", 0.2197, 0.1797, 0.3613], ["Si", "4a", 0.1724, 0.8109, 0.5759], ["O", "4a", 0.1947, 0.2812, 0.9521], ["O", "4a", 0.2342, 0.1035, 0.5886], ["O", "4a", 0.2519, 0.6266, 0.6761]], "relaxed_in": "r²SCAN", "starting_structure": "a calculated one from the Open Quantum Materials Database", "slab": {"atoms": 60, "thickness_A": 14.7, "surface_cell": {"a": 4.41, "b": 13.14, "gamma": 90.0}}}, "ground_state": {"method": "r²SCAN", "program": "dft", "energy_above_hull_meV_per_atom": 45, "magnetic_order": "none"}, "notes_on_the_results": {"notes": ["More than 3.5 Å below the face, neighbouring atoms move 0.5 Å against each other as the slab relaxes, so it may no longer be a piece of this crystal. So its figures are unreliable, and none is given as a value.", "The remaining notes are on the crystal's structure and ground state.", "The crystal lies 45 meV per atom above another structure of this formula, a measured one (COD 2006166) in space group C2/c."], "on_the_method": {"known_error": "None applies, since it gives no value."}}, "run_times": {"this_property": ["The learned potential PET-OMat, first guess at the structure, which DFT may not use (20 atoms): 10 s on 4 vCPUs (AMD EPYC).", "The learned potential PET-OMat, screening and relaxations of candidate slabs, 3 runs (at most 128 atoms): from 2.5 min (1 face) to 12 min (13 faces) on 16 vCPUs (Intel Xeon), summing to 19 min.", "r²SCAN relaxation in a fixed cell, 5 runs (cell with vacuum): from 10 s (20 atoms, 12 k-points, 6 steps) to 54 s (60 atoms, 8 k-points, 7 steps) on 16 vCPUs, summing to 2.2 min.", "r²SCAN single point, 6 runs: from 18 s (20 atoms, 9 k-points, cell with vacuum) to 68 s (40 atoms, 6 k-points, cell with vacuum) on 4 vCPUs (Intel Xeon), summing to 3.2 min.", "r²SCAN single point, 4 runs (cell with vacuum): from 24 s (40 atoms, 20 k-points) to 36 s (60 atoms, 10 k-points) on 16 vCPUs (Intel Xeon), summing to 1.9 min.", "r²SCAN single point with band energies, 2 runs (cell with vacuum): 75 s (40 atoms, 20 k-points, bands at 33 k-points) and 99 s (60 atoms, 10 k-points, bands at 21 k-points) on 16 vCPUs (Intel Xeon).", "r²SCAN single point with band energies (20 atoms, 30 k-points, bands at 1 k-point): 20 s on 4 vCPUs (Intel Xeon).", "HSE06 single point with band energies (20 atoms, 30 k-points, bands at 2 k-points): 23 s on 16 vCPUs (Intel Xeon).", "HSE06 single point, 2 runs (cell with vacuum): 31 s (20 atoms, 9 k-points) and 69 s (40 atoms, 6 k-points) on 16 vCPUs (Intel Xeon).", "Together these used 7.6 vCPU-hours.", "These runs were for 3 cuts of its faces together."]}}